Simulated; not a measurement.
{"formula": "C26H26O8", "space_group": "P-1", "property": "band gap", "method": {"name": "HSE06, without phonons or spin–orbit coupling, but for the values that name the coupling", "program": "dft", "known_error": ""}, "notes": ["Coordinates of k are in the reciprocal axes of the conventional cell."], "structure": {"cell": {"a": 5.835, "b": 8.534, "c": 10.96, "alpha": 94.16, "beta": 97.11, "gamma": 94.29}, "sites": [["C", "2i", 0.0199, 0.0421, 0.1267], ["C", "2i", 0.0254, 0.0758, 0.2627], ["C", "2i", 0.1485, 0.8981, 0.9542], ["C", "2i", 0.1714, 0.9402, 0.0804], ["C", "2i", 0.2398, 0.6076, 0.1228], ["C", "2i", 0.2767, 0.4506, 0.1353], ["C", "2i", 0.2782, 0.6541, 0.4702], ["C", "2i", 0.3276, 0.4736, 0.7759], ["C", "2i", 0.379, 0.8937, 0.1603], ["C", "2i", 0.3642, 0.3164, 0.7868], ["C", "2i", 0.4186, 0.7253, 0.1629], ["C", "2i", 0.492, 0.4097, 0.1866], ["C", "2i", 0.4878, 0.7711, 0.5043], ["H", "2i", 0.0412, 0.7701, 0.6112], ["H", "2i", 0.0666, 0.8202, 0.4317], ["H", "2i", 0.07, 0.6393, 0.0861], ["H", "2i", 0.136, 0.3601, 0.1083], ["H", "2i", 0.1597, 0.5059, 0.7366], ["H", "2i", 0.2732, 0.598, 0.3768], ["H", "2i", 0.2681, 0.8221, 0.9173], ["H", "2i", 0.2763, 0.5608, 0.5333], ["H", "2i", 0.2279, 0.2241, 0.7547], ["H", "2i", 0.3537, 0.2886, 0.4982], ["H", "2i", 0.4899, 0.8624, 0.4395], ["H", "2i", 0.5175, 0.287, 0.1997], ["H", "2i", 0.489, 0.8283, 0.5968], ["O", "2i", 0.035, 0.7841, 0.7053], ["O", "2i", 0.0644, 0.727, 0.4783], ["O", "2i", 0.0794, 0.9777, 0.3346], ["O", "2i", 0.4847, 0.0021, 0.7836]], "relaxed_in": "r²SCAN+rVV10", "starting_structure": "a measured one from the Crystallography Open Database"}, "values": {"band_gap_eV": 3.9, "gap_type": "direct", "valence_top_at": "zone-boundary point k = (0.5, −0.5, 0)", "conduction_bottom_at": "zone-boundary point k = (0.5, −0.5, 0)", "least_direct_gap_eV": 3.9, "band_gap_with_spin_orbit_eV": 3.9}, "ground_state": {"method": "r²SCAN+rVV10", "program": "dft", "energy_above_hull_meV_per_atom": 181, "band_gap_eV": 2.9, "magnetic_order": "none"}, "notes_on_the_results": {"notes": ["Spin–orbit coupling doesn't change the gap in r²SCAN on this structure, and so is taken not to change HSE06's.", "The remaining notes are on the crystal's structure and ground state.", "Its volume ends 9% smaller than in the measured structure from which it began. The calculation leaves out thermal and zero-point expansion."]}, "run_times": {"this_property": ["HSE06 single point with band energies (60 atoms, 24 k-points, bands at 4 k-points): 31 s on 32 vCPUs (Intel Xeon).", "r²SCAN single point, 2 runs (60 atoms): 7 s (24 k-points) and 13 s (84 k-points) on 16 vCPUs (AMD EPYC).", "r²SCAN single point with band energies, 3 runs (60 atoms, 24 k-points): from 9 s (bands at 15 k-points) to 22 s (bands at 111 k-points) on 16 vCPUs (AMD EPYC), summing to 45 s.", "r²SCAN+SOC single point with band energies (60 atoms, 24 k-points, with a search for the band edges over many further k-points): 21 s on 16 vCPUs (AMD EPYC).", "Together these used 39 vCPU-minutes.", "Of these, the runs added for a study of the band edges with spin–orbit coupling (methods run: r²SCAN, r²SCAN+SOC) used 23 vCPU-minutes.", "A calculation may also rest on runs that weren't added for it."]}}